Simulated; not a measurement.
{"material": "monolayer WS₂ on RhTe₂", "family": "contacts to monolayer semiconductors", "design": {"channel": "WS2", "contact": "RhTe2", "face": null}, "system": "monolayer WS₂ on RhTe₂", "channel": "WS₂", "contact": "RhTe₂", "contact_structure": "1T", "contact_face": "(0001)", "method": "One unstrained sheet on a slab of the contact, relaxed in r²SCAN+rVV10 by our DFT code, with 0.1 eV of Gaussian smearing, from a structure that the learned potential PET-MAD had chosen and relaxed. The free sheet's HSE06 band edges, with spin–orbit shifts from r²SCAN in VASP, are placed by the electrostatic potential at the sheet's innermost atoms. The values are the cells' weighted mean.", "check_against_measurements": {"summary": "Against published spectra of 18 monolayers on clean conductors (such as those of Bruix et al.), hole barriers were 0.20 eV off (root mean square, and 0.64 at worst), and the change from one channel to another 0.13 eV off, while three monolayer transistors' electron barriers (Xing et al. and Liu et al.) were 0.16 to 0.63 eV under the calculated ones. The change from one contact to another is much less sure: in those spectra it was 0.23 eV off, no better than predicting no change (0.20), and in devices, mostly of thicker flakes that were calculated as one sheet, it was 0.34 eV off against 0.42, a gain that rests on one laboratory's series, with only 5 of 14 large calculated changes measured at half their size or more. One more measured contact gave no result, as its relaxation didn't settle. A later comparison, with one spectrum each of MoSSe, WSSe, PtTe₂, phosphorene, arsenene and PbI₂ (such as that of Sakano et al.), was worse: their hole barriers were 0.38 eV off (0.73 for phosphorene), and a change of channel 0.41 eV, against 0.73 for predicting none. Beyond those, only the dichalcogenides of Mo and W, PtSe₂, InSe and GaSe were compared. The other properties, the metallic compounds and most of the other contacts weren't.", "properties": {"electron barrier": {"bar": "missed, with an error of 0.23 eV in a change of contact in spectra, against 0.20 for predicting no change, though it met the bar in devices and, over all the spectra, for a change of channel", "least_change_taken_as_resolved": "0.45 eV"}, "hole barrier": {"bar": "missed, with an error of 0.23 eV in a change of contact in spectra, against 0.20 for predicting no change, though it met the bar in devices and, over all the spectra, for a change of channel", "least_change_taken_as_resolved": "0.45 eV"}}, "failed": {"a barrier's change between two contacts, against spectra": "an error in a change of 0.23 eV, against a bar of 0.40 and 0.20 for predicting no change, though it beat that against devices"}}, "limits": "This is an ideal, clean and static contact to an undoped sheet, unlike a metal that is evaporated straight onto one. The free sheet's edges are moved rigidly, which leaves out the contact's screening of the gap and the mixing of their states. Barriers read from transistors can be far lower. Only pure Fe, Co and Ni have spin, and no charge density wave is looked for, though a contact's free top layer can relax into one. The sheet can shift one thin slab's work function by up to about 0.3 eV.", "definitions": "The electron barrier is the sheet's conduction edge less the Fermi level, and the hole barrier the Fermi level less its valence edge. The spacing is between the two facing planes of atoms. The work of separation parts the two without letting either relax.", "free_sheet": {"structure": "2H", "lattice_A": [3.17, 3.17], "ionisation_energy_eV": 5.89, "electron_affinity_eV": 3.823}, "values": {"electron_barrier_eV": 1.069, "hole_barrier_eV": 0.997, "work_function_of_slab_underside_eV": 5.159, "vacuum_level_change_on_adding_sheet_eV": -0.252, "rigid_work_of_separation_J_per_m2": 0.321, "spacing_between_outer_planes_A": 3.373}, "cells": [{"contact_thickness": "2 layers", "contact_strains": [-0.0283, -0.0283], "area_A2": 113.1, "weight": 0.379, "values": {"electron_barrier_eV": 1.217, "hole_barrier_eV": 0.85, "work_function_of_slab_underside_eV": 5.151, "vacuum_level_change_on_adding_sheet_eV": -0.097, "rigid_work_of_separation_J_per_m2": 0.293, "spacing_between_outer_planes_A": 3.496}, "largest_force_eV_per_A": 0.007, "structure_from_learned_potential": {"cell_A": [[-3.17, 10.98, 0.0], [-7.924, -8.235, 0.0], [0.0, 0.0, 29.163]], "symbols": ["W", "S", "S", "W", "S", "S", "W", "S", "S", "W", "S", "S", "W", "S", "S", "W", "S", "S", "W", "S", "S", "W", "S", "S", "W", "S", "S", "W", "S", "S", "W", "S", "S", "W", "S", "S", "W", "S", "S", "Te", "Te", "Te", "Te", "Te", "Te", "Te", "Te", "Te", "Rh", "Rh", "Rh", "Rh", "Rh", "Rh", "Rh", "Rh", "Rh", "Te", "Te", "Te", "Te", "Te", "Te", "Te", "Te", "Te", "Te", "Te", "Te", "Te", "Te", "Te", "Te", "Te", "Te", "Rh", "Rh", "Rh", "Rh", "Rh", "Rh", "Rh", "Rh", "Rh", "Te", "Te", "Te", "Te", "Te", "Te", "Te", "Te", "Te"], "positions_A": [[-11.604, -1.139, 20.577], [-11.604, 0.692, 22.138], [-11.602, 0.69, 19.009], [-13.188, 1.607, 20.576], [-13.191, 3.433, 22.142], [-13.178, 3.438, 19.018], [-14.773, 4.349, 20.576], [-14.778, 6.177, 22.143], [-14.763, 6.177, 19.015], [-10.019, 1.606, 20.577], [-10.015, 3.432, 22.148], [-10.007, 3.444, 19.024], [-11.599, 4.347, 20.591], [-11.608, 6.176, 22.163], [-11.59, 6.179, 19.046], [-13.188, 7.091, 20.592], [-13.195, 8.928, 22.15], [-13.184, 8.912, 19.026], [-8.43, 4.354, 20.589], [-8.425, 6.181, 22.161], [-8.436, 6.193, 19.043], [-10.018, 7.097, 20.611], [-10.02, 8.935, 22.163], [-10.026, 8.918, 19.046], [-11.609, 9.84, 20.593], [-11.605, 11.678, 22.143], [-11.605, 11.662, 19.019], [-5.262, 4.352, 20.575], [-5.26, 6.181, 22.142], [-5.267, 6.186, 19.016], [-6.847, 7.102, 20.59], [-6.845, 8.932, 22.148], [-6.86, 8.932, 19.023], [-8.437, 9.844, 20.591], [-8.436, 11.678, 22.142], [-8.439, 11.666, 19.016], [-10.021, 12.588, 20.576], [-10.012, 14.416, 22.141], [-10.018, 14.423, 19.014], [-2.115, 7.35, 15.623], [-4.762, 4.588, 15.651], [-1.079, 3.684, 15.614], [-7.389, 1.827, 15.65], [-3.685, 0.928, 15.65], [-0.014, -0.009, 15.626], [-6.304, -1.814, 15.613], [-5.788, 8.234, 15.627], [-8.456, 5.463, 15.619], [-2.665, 5.209, 14.156], [-5.278, 2.445, 14.177], [-1.587, 1.53, 14.155], [-7.916, -0.297, 14.158], [-4.191, -1.203, 14.153], [-3.698, 8.85, 14.124], [-6.865, -3.962, 14.169], [-6.339, 6.1, 14.159], [-8.983, 3.326, 14.156], [-8.455, -2.437, 12.718], [-3.172, 3.065, 12.714], [-7.386, -6.099, 12.716], [-5.796, 0.314, 12.716], [-2.098, -0.589, 12.68], [-9.5, 1.208, 12.685], [-4.752, -3.341, 12.716], [-4.244, 6.718, 12.685], [-6.868, 3.961, 12.717], [-2.113, 7.32, 9.938], [-4.754, 4.575, 9.938], [-1.056, 3.66, 9.938], [-7.396, 1.83, 9.938], [-3.698, 0.915, 9.938], [0.0, 0.0, 9.938], [-6.339, -1.83, 9.938], [-5.811, 8.235, 9.938], [-8.452, 5.49, 9.938], [-2.641, 5.185, 8.496], [-5.283, 2.44, 8.496], [-1.585, 1.525, 8.496], [-7.924, -0.305, 8.496], [-4.226, -1.22, 8.496], [-3.698, 8.845, 8.496], [-6.867, -3.965, 8.496], [-6.339, 6.1, 8.496], [-8.98, 3.355, 8.496], [-8.452, -2.44, 7.0], [-3.17, 3.05, 7.0], [-7.396, -6.1, 7.0], [-5.811, 0.305, 7.0], [-2.113, -0.61, 7.0], [-9.509, 1.22, 7.0], [-4.754, -3.355, 7.0], [-4.226, 6.71, 7.0], [-6.867, 3.965, 7.0]]}, "structure_after_dft": {"cell_A": [[-3.17, 10.98, 0.0], [-7.924, -8.235, 0.0], [0.0, 0.0, 29.163]], "symbols": ["W", "S", "S", "W", "S", "S", "W", "S", "S", "W", "S", "S", "W", "S", "S", "W", "S", "S", "W", "S", "S", "W", "S", "S", "W", "S", "S", "W", "S", "S", "W", "S", "S", "W", "S", "S", "W", "S", "S", "Te", "Te", "Te", "Te", "Te", "Te", "Te", "Te", "Te", "Rh", "Rh", "Rh", "Rh", "Rh", "Rh", "Rh", "Rh", "Rh", "Te", "Te", "Te", "Te", "Te", "Te", "Te", "Te", "Te", "Te", "Te", "Te", "Te", "Te", "Te", "Te", "Te", "Te", "Rh", "Rh", "Rh", "Rh", "Rh", "Rh", "Rh", "Rh", "Rh", "Te", "Te", "Te", "Te", "Te", "Te", "Te", "Te", "Te"], "positions_A": [[-11.602, -1.139, 20.618], [-11.603, 0.692, 22.178], [-11.602, 0.691, 19.048], [-13.188, 1.608, 20.616], [-13.191, 3.432, 22.184], [-13.178, 3.44, 19.056], [-14.773, 4.348, 20.618], [-14.778, 6.175, 22.185], [-14.762, 6.178, 19.056], [-10.018, 1.608, 20.617], [-10.012, 3.432, 22.19], [-10.008, 3.448, 19.064], [-11.598, 4.349, 20.634], [-11.607, 6.173, 22.209], [-11.588, 6.181, 19.089], [-13.186, 7.09, 20.636], [-13.196, 8.925, 22.194], [-13.182, 8.912, 19.069], [-8.428, 4.357, 20.631], [-8.421, 6.181, 22.207], [-8.438, 6.198, 19.086], [-10.017, 7.098, 20.658], [-10.021, 8.936, 22.21], [-10.028, 8.918, 19.091], [-11.608, 9.84, 20.638], [-11.606, 11.679, 22.186], [-11.606, 11.662, 19.058], [-5.26, 4.352, 20.617], [-5.257, 6.18, 22.184], [-5.268, 6.188, 19.056], [-6.846, 7.103, 20.633], [-6.844, 8.934, 22.191], [-6.862, 8.932, 19.065], [-8.439, 9.844, 20.635], [-8.437, 11.68, 22.185], [-8.441, 11.666, 19.056], [-10.021, 12.589, 20.618], [-10.01, 14.417, 22.183], [-10.019, 14.425, 19.054], [-2.123, 7.353, 15.565], [-4.766, 4.581, 15.598], [-1.088, 3.671, 15.543], [-7.39, 1.825, 15.596], [-3.69, 0.92, 15.594], [-0.022, -0.021, 15.57], [-6.308, -1.815, 15.541], [-5.785, 8.226, 15.57], [-8.456, 5.452, 15.55], [-2.674, 5.212, 14.097], [-5.28, 2.442, 14.123], [-1.596, 1.515, 14.09], [-7.923, -0.289, 14.096], [-4.185, -1.207, 14.092], [-3.703, 8.848, 14.055], [-6.868, -3.969, 14.103], [-6.334, 6.094, 14.097], [-8.989, 3.314, 14.095], [-8.461, -2.439, 12.681], [-3.175, 3.063, 12.672], [-7.391, -6.11, 12.675], [-5.796, 0.308, 12.674], [-2.099, -0.598, 12.618], [-9.508, 1.199, 12.627], [-4.752, -3.348, 12.676], [-4.248, 6.716, 12.63], [-6.875, 3.952, 12.674], [-2.113, 7.32, 9.918], [-4.754, 4.575, 9.918], [-1.056, 3.66, 9.918], [-7.396, 1.83, 9.918], [-3.698, 0.915, 9.918], [0.0, 0.0, 9.918], [-6.339, -1.83, 9.918], [-5.811, 8.235, 9.918], [-8.452, 5.49, 9.918], [-2.641, 5.185, 8.493], [-5.283, 2.44, 8.493], [-1.585, 1.525, 8.493], [-7.924, -0.305, 8.493], [-4.226, -1.22, 8.493], [-3.698, 8.845, 8.493], [-6.867, -3.965, 8.493], [-6.339, 6.1, 8.493], [-8.98, 3.355, 8.493], [-8.452, -2.44, 7.003], [-3.17, 3.05, 7.003], [-7.396, -6.1, 7.003], [-5.811, 0.305, 7.003], [-2.113, -0.61, 7.003], [-9.509, 1.22, 7.003], [-4.754, -3.355, 7.003], [-4.226, 6.71, 7.003], [-6.867, 3.965, 7.003]]}}, {"contact_thickness": "2 layers", "contact_strains": [0.0173, 0.0173], "area_A2": 165.3, "weight": 0.621, "values": {"electron_barrier_eV": 0.979, "hole_barrier_eV": 1.087, "work_function_of_slab_underside_eV": 5.164, "vacuum_level_change_on_adding_sheet_eV": -0.346, "rigid_work_of_separation_J_per_m2": 0.338, "spacing_between_outer_planes_A": 3.298}, "largest_force_eV_per_A": 0.005, "structure_from_learned_potential": {"cell_A": [[-11.093, 8.235, 0.0], [-1.585, -13.725, 0.0], [0.0, 0.0, 28.498]], "symbols": ["W", "S", "S", "W", "S", "S", "W", "S", "S", "W", "S", "S", "W", "S", "S", "W", "S", "S", "W", "S", "S", "W", "S", "S", "W", "S", "S", "W", "S", "S", "W", "S", "S", "W", "S", "S", "W", "S", "S", "W", "S", "S", "W", "S", "S", "W", "S", "S", "W", "S", "S", "W", "S", "S", "W", "S", "S", "Te", "Te", "Te", "Te", "Te", "Te", "Te", "Te", "Te", "Te", "Te", "Te", "Rh", "Rh", "Rh", "Rh", "Rh", "Rh", "Rh", "Rh", "Rh", "Rh", "Rh", "Rh", "Te", "Te", "Te", "Te", "Te", "Te", "Te", "Te", "Te", "Te", "Te", "Te", "Te", "Te", "Te", "Te", "Te", "Te", "Te", "Te", "Te", "Te", "Te", "Te", "Rh", "Rh", "Rh", "Rh", "Rh", "Rh", "Rh", "Rh", "Rh", "Rh", "Rh", "Rh", "Te", "Te", "Te", "Te", "Te", "Te", "Te", "Te", "Te", "Te", "Te", "Te"], "positions_A": [[-8.441, -9.705, 19.868], [-8.436, -7.867, 21.419], [-8.445, -7.881, 18.29], [-10.024, -6.955, 19.862], [-10.008, -5.129, 21.431], [-10.041, -5.117, 18.304], [-11.609, -4.208, 19.894], [-11.599, -2.372, 21.447], [-11.624, -2.386, 18.322], [-3.686, -12.447, 19.942], [-3.685, -10.597, 21.476], [-3.691, -10.642, 18.356], [-5.274, -9.705, 19.895], [-5.276, -7.857, 21.429], [-5.265, -7.895, 18.303], [-6.855, -6.96, 19.849], [-6.858, -5.133, 21.415], [-6.845, -5.124, 18.288], [-8.438, -4.212, 19.854], [-8.444, -2.391, 21.428], [-8.43, -2.374, 18.3], [-10.024, -1.468, 19.866], [-10.027, 0.363, 21.426], [-10.02, 0.361, 18.297], [-11.608, 1.277, 19.862], [-11.601, 3.101, 21.431], [-11.609, 3.115, 18.304], [-2.103, -9.702, 19.891], [-2.099, -7.86, 21.433], [-2.101, -7.886, 18.305], [-3.686, -6.96, 19.862], [-3.688, -5.135, 21.432], [-3.671, -5.122, 18.305], [-5.266, -4.215, 19.868], [-5.281, -2.4, 21.456], [-5.243, -2.368, 18.335], [-6.851, -1.471, 19.884], [-6.872, 0.356, 21.454], [-6.831, 0.36, 18.331], [-8.438, 1.274, 19.87], [-8.441, 3.107, 21.429], [-8.437, 3.101, 18.302], [-10.023, 4.023, 19.868], [-10.004, 5.846, 21.444], [-10.042, 5.865, 18.319], [-2.096, -4.213, 19.882], [-2.092, -2.399, 21.474], [-2.096, -2.362, 18.354], [-3.681, -1.47, 19.927], [-3.692, 0.36, 21.498], [-3.673, 0.36, 18.382], [-5.271, 1.273, 19.918], [-5.282, 3.12, 21.458], [-5.26, 3.081, 18.336], [-0.513, -1.465, 19.914], [-0.497, 0.364, 21.484], [-0.534, 0.369, 18.367], [0.052, -0.008, 15.023], [-5.521, 4.171, 15.044], [-3.963, 0.484, 15.017], [-2.368, -3.207, 15.039], [-0.771, -6.836, 15.062], [-9.464, 4.58, 15.057], [-7.928, 0.936, 15.052], [-6.363, -2.737, 15.042], [-4.743, -6.365, 15.056], [-3.129, -10.01, 15.037], [-10.277, -2.282, 15.056], [-8.685, -5.939, 15.045], [-2.095, -0.908, 13.729], [-7.623, 3.213, 13.714], [-6.086, -0.446, 13.717], [-4.494, -4.09, 13.709], [-2.885, -7.724, 13.712], [-11.587, 3.676, 13.72], [-10.034, 0.008, 13.718], [-8.457, -3.66, 13.693], [-6.836, -7.287, 13.693], [-5.255, -10.94, 13.727], [-12.392, -3.19, 13.721], [-10.784, -6.874, 13.7], [-11.334, 5.964, 12.388], [-5.771, 1.841, 12.391], [-4.214, -1.797, 12.39], [-2.618, -5.438, 12.385], [-12.146, -0.897, 12.39], [-9.741, 2.297, 12.394], [-8.19, -1.362, 12.379], [-6.589, -5.001, 12.356], [-4.982, -8.663, 12.376], [-3.417, -12.338, 12.399], [-10.566, -4.576, 12.369], [-8.935, -8.235, 12.365], [0.0, 0.0, 9.669], [-5.547, 4.117, 9.669], [-3.962, 0.458, 9.669], [-2.377, -3.202, 9.669], [-0.792, -6.862, 9.669], [-9.509, 4.575, 9.669], [-7.924, 0.915, 9.669], [-6.339, -2.745, 9.669], [-4.754, -6.405, 9.669], [-3.17, -10.065, 9.669], [-10.301, -2.287, 9.669], [-8.716, -5.947, 9.669], [-2.113, -0.915, 8.351], [-7.66, 3.202, 8.351], [-6.075, -0.458, 8.351], [-4.49, -4.117, 8.351], [-2.905, -7.777, 8.351], [-11.622, 3.66, 8.351], [-10.037, 0.0, 8.351], [-8.452, -3.66, 8.351], [-6.867, -7.32, 8.351], [-5.283, -10.98, 8.351], [-12.414, -3.202, 8.351], [-10.829, -6.862, 8.351], [-11.358, 5.947, 7.0], [-5.811, 1.83, 7.0], [-4.226, -1.83, 7.0], [-2.641, -5.49, 7.0], [-12.15, -0.915, 7.0], [-9.773, 2.287, 7.0], [-8.188, -1.372, 7.0], [-6.603, -5.032, 7.0], [-5.018, -8.692, 7.0], [-3.434, -12.352, 7.0], [-10.565, -4.575, 7.0], [-8.98, -8.235, 7.0]]}, "structure_after_dft": {"cell_A": [[-11.093, 8.235, 0.0], [-1.585, -13.725, 0.0], [0.0, 0.0, 28.498]], "symbols": ["W", "S", "S", "W", "S", "S", "W", "S", "S", "W", "S", "S", "W", "S", "S", "W", "S", "S", "W", "S", "S", "W", "S", "S", "W", "S", "S", "W", "S", "S", "W", "S", "S", "W", "S", "S", "W", "S", "S", "W", "S", "S", "W", "S", "S", "W", "S", "S", "W", "S", "S", "W", "S", "S", "W", "S", "S", "Te", "Te", "Te", "Te", "Te", "Te", "Te", "Te", "Te", "Te", "Te", "Te", "Rh", "Rh", "Rh", "Rh", "Rh", "Rh", "Rh", "Rh", "Rh", "Rh", "Rh", "Rh", "Te", "Te", "Te", "Te", "Te", "Te", "Te", "Te", "Te", "Te", "Te", "Te", "Te", "Te", "Te", "Te", "Te", "Te", "Te", "Te", "Te", "Te", "Te", "Te", "Rh", "Rh", "Rh", "Rh", "Rh", "Rh", "Rh", "Rh", "Rh", "Rh", "Rh", "Rh", "Te", "Te", "Te", "Te", "Te", "Te", "Te", "Te", "Te", "Te", "Te", "Te"], "positions_A": [[-8.438, -9.705, 19.844], [-8.434, -7.867, 21.395], [-8.442, -7.881, 18.266], [-10.022, -6.955, 19.837], [-10.006, -5.129, 21.406], [-10.043, -5.119, 18.28], [-11.61, -4.208, 19.872], [-11.598, -2.37, 21.423], [-11.627, -2.387, 18.298], [-3.685, -12.446, 19.922], [-3.684, -10.594, 21.457], [-3.692, -10.64, 18.337], [-5.272, -9.704, 19.875], [-5.274, -7.853, 21.406], [-5.265, -7.893, 18.279], [-6.854, -6.957, 19.823], [-6.857, -5.131, 21.389], [-6.846, -5.122, 18.26], [-8.438, -4.211, 19.826], [-8.445, -2.39, 21.4], [-8.432, -2.373, 18.272], [-10.025, -1.467, 19.838], [-10.028, 0.364, 21.396], [-10.02, 0.361, 18.266], [-11.608, 1.279, 19.831], [-11.599, 3.102, 21.403], [-11.61, 3.119, 18.273], [-2.104, -9.7, 19.868], [-2.098, -7.855, 21.406], [-2.104, -7.885, 18.278], [-3.685, -6.955, 19.836], [-3.686, -5.131, 21.405], [-3.673, -5.118, 18.278], [-5.265, -4.212, 19.84], [-5.282, -2.401, 21.431], [-5.244, -2.364, 18.308], [-6.851, -1.471, 19.856], [-6.874, 0.354, 21.429], [-6.83, 0.362, 18.305], [-8.437, 1.274, 19.842], [-8.44, 3.105, 21.402], [-8.434, 3.103, 18.273], [-10.02, 4.024, 19.839], [-10.001, 5.844, 21.418], [-10.041, 5.867, 18.293], [-2.095, -4.209, 19.856], [-2.089, -2.399, 21.451], [-2.097, -2.358, 18.33], [-3.68, -1.468, 19.904], [-3.693, 0.359, 21.479], [-3.672, 0.363, 18.362], [-5.268, 1.273, 19.897], [-5.282, 3.12, 21.438], [-5.257, 3.084, 18.315], [-0.511, -1.463, 19.89], [-0.495, 0.364, 21.464], [-0.536, 0.371, 18.346], [0.024, -0.02, 14.978], [-5.537, 4.143, 14.997], [-3.973, 0.466, 14.966], [-2.381, -3.219, 14.989], [-0.782, -6.854, 15.014], [-9.492, 4.558, 15.008], [-7.943, 0.922, 15.004], [-6.369, -2.747, 15.001], [-4.751, -6.384, 15.011], [-3.146, -10.036, 14.985], [-10.296, -2.288, 15.005], [-8.704, -5.955, 15.012], [-2.111, -0.922, 13.717], [-7.642, 3.201, 13.716], [-6.098, -0.457, 13.716], [-4.507, -4.103, 13.716], [-2.897, -7.745, 13.716], [-11.609, 3.659, 13.716], [-10.046, -0.002, 13.715], [-8.468, -3.673, 13.713], [-6.851, -7.303, 13.713], [-5.269, -10.958, 13.717], [-12.406, -3.207, 13.716], [-10.805, -6.886, 13.715], [-11.348, 5.948, 12.355], [-5.794, 1.83, 12.356], [-4.234, -1.818, 12.355], [-2.642, -5.463, 12.353], [-12.158, -0.914, 12.355], [-9.76, 2.287, 12.356], [-8.201, -1.381, 12.351], [-6.608, -5.023, 12.341], [-5.004, -8.676, 12.35], [-3.431, -12.353, 12.358], [-10.571, -4.592, 12.348], [-8.955, -8.241, 12.346], [0.0, 0.0, 9.736], [-5.547, 4.117, 9.736], [-3.962, 0.458, 9.736], [-2.377, -3.202, 9.736], [-0.792, -6.862, 9.736], [-9.509, 4.575, 9.736], [-7.924, 0.915, 9.736], [-6.339, -2.745, 9.736], [-4.754, -6.405, 9.736], [-3.17, -10.065, 9.736], [-10.301, -2.287, 9.736], [-8.716, -5.947, 9.736], [-2.113, -0.915, 8.41], [-7.66, 3.202, 8.41], [-6.075, -0.458, 8.41], [-4.49, -4.117, 8.41], [-2.905, -7.777, 8.41], [-11.622, 3.66, 8.41], [-10.037, 0.0, 8.41], [-8.452, -3.66, 8.41], [-6.867, -7.32, 8.41], [-5.283, -10.98, 8.41], [-12.414, -3.202, 8.41], [-10.829, -6.862, 8.41], [-11.358, 5.947, 7.071], [-5.811, 1.83, 7.071], [-4.226, -1.83, 7.071], [-2.641, -5.49, 7.071], [-12.15, -0.915, 7.071], [-9.773, 2.287, 7.071], [-8.188, -1.372, 7.071], [-6.603, -5.032, 7.071], [-5.018, -8.692, 7.071], [-3.434, -12.352, 7.071], [-10.565, -4.575, 7.071], [-8.98, -8.235, 7.071]]}}], "run_times": ["starting structure from the learned potential PET-MAD, 2 runs (93 to 129 atoms): 39 to 46 s each on 16 vCPUs (AMD EPYC).", "r²SCAN+rVV10 relaxation in our DFT code (93 atoms): 778 s on 16 vCPUs (AMD EPYC).", "r²SCAN+rVV10 single point in our DFT code, 2 runs (93 to 129 atoms): 250 to 288 s each on 60 vCPUs (Intel Xeon).", "r²SCAN+rVV10 single points on the whole and its two parts in our DFT code (93 atoms): 302 s on 16 vCPUs (Intel Xeon).", "r²SCAN+rVV10 relaxation in our DFT code (129 atoms): 1,172 s on 60 vCPUs (Intel Xeon).", "r²SCAN+rVV10 single points on the whole and its two parts in our DFT code (129 atoms): 208 s on 60 vCPUs (AMD EPYC)."]}